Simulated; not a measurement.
{"material": "Au(001) on CaZrO₃(001) (orthorhombic perovskite structure)", "family": "metal films on oxides and halides", "design": {"metal": "Au(001)", "substrate": "CaZrO3(001)"}, "interface": "Au(001) on CaZrO₃(001) (orthorhombic perovskite structure)", "metal_structure": "fcc", "model": "A clean film on a clean face, at 0 K. It is strained to a common cell with at least six of its atoms to a layer, and never to a smaller one or a multiple of that, even where the two lattices match, so it usually meets the face at many different sites. The work of adhesion is the work to part them, or twice the metal's surface energy if that is less. The contact angle follows from it by the Young–Dupré equation.", "method": "r²SCAN+rVV10 with PAW at 450 eV, in the DFT code. The learned potential PET-MAD searched for the face's reconstruction and the film's placing, and DFT relaxed the lowest that it found, with the ceramic's lower half held and the film's outer layers rigid. There is no dipole correction. Each material's crystal and surface energy, and an insulator's band edges, were calculated once beforehand, and aren't among this design's timed runs.", "check_against_measurements": {"summary": "The work of adhesion was compared with published wetting, mostly read at second hand (Harding 1970, Ogino 1973, Li 1992, Gladkikh 2015, and others). Nearly all is of liquid drops, whose works were divided by 0.78, the median ratio of the liquids' measured tensions to the calculated surface energies. On 46 pairs, changes were 0.73 J/m² off, against 0.84 for predicting none, but changes of substrate alone were no better than predicting none, and Fe, Co and Ni on silica came out about 1 J/m² too low. So the least change is supported only for a change of metal. A single contact angle, fitted to all pairs, does better, at 0.60. Pairs that reacted in the laboratory were left out, though some are allowed here, such as Ti on MgO. The angle was not scored, and the height and the barrier are unchecked. Three pairs that were found later, on Y₂O₃ and BaTiO₃, were missed by 0.4 to 0.6 J/m², and leave those figures nearly as they are. Only 16 of the listed crystals were compared, so the rest are unchecked, as are films of Sb, Bi and compounds.", "properties": {"work of adhesion": {"bar": "missed, with an error in a change of 0.73 J/m² where at most 0.45 was allowed, and 73% of signs right where 80% were needed", "least_change_taken_as_resolved": "0.8 J/m²"}}, "failed": {"a work of adhesion's change between two substrates": "an error in a change of 0.68 J/m², against a bar of 0.45 and 0.60 for predicting no change"}}, "known_limit": "The work to part is the strained film's, while the metal's surface energy is the unstrained one. The contact angle, the cap on the work of adhesion and any interface energy therefore mix the two, and may be biased where the strain changes the film's area by over 5%, as it does in this cell. The size of that bias wasn't calculated.", "work_of_adhesion_J_per_m2": 0.88, "work_to_part_J_per_m2": 0.88, "work_to_part_before_sides_relax_J_per_m2": 1.05, "work_to_part_by_PET_MAD_J_per_m2": 0.4, "given_back_as_sides_relax_J_per_m2": {"film": 0.04, "ceramic": 0.13}, "contact_angle_degrees": 112, "metal_surface_energy_J_per_m2": 1.39, "ceramic_surface_energy_mean_of_both_faces_J_per_m2": 1.5, "first_layer_above_highest_ceramic_atom_angstrom": 2.23, "first_layer_to_nearest_ceramic_atom": {"Au–O": {"least_angstrom": 2.24, "mean_angstrom": 2.9, "film_atoms": 12, "film_atoms_near_the_least": 5, "near_means_within_angstrom": 0.35}, "Au–Ca": {"least_angstrom": 2.98, "mean_angstrom": 3.51, "film_atoms": 12, "film_atoms_near_the_least": 3, "near_means_within_angstrom": 0.35}, "Au–Zr": {"least_angstrom": 3.11, "mean_angstrom": 3.76, "film_atoms": 12, "film_atoms_near_the_least": 4, "near_means_within_angstrom": 0.35}}, "in_the_top_angstrom_of_a_cell_of_the_bare_face": "4 O, 2 Ca and 2 Zr", "area_angstrom2": 92.0, "film_principal_strains": [-0.0256, -0.0642], "angle_as_laid_between_film_shortest_in_plane_bond_and_face_shortest_repeat_degrees": 46.2, "k_mesh": [3, 2, 1], "electron_barrier_with_HSE06_edges_eV": 2.73, "ceramic_HSE06_gap_on_its_mesh_eV": 5.66, "barrier_range_over_the_middle_atoms_eV": 0.43, "barrier_definition": "The bulk's HSE06 conduction edge, lined up on the electrostatic potential at the slab's middle atoms, less the slab's r²SCAN+rVV10 Fermi level. The range is the span of those atoms' line-ups. That span is between single sites of a thin, relaxed slab, and isn't the mean's error. In 173 test designs the innermost atoms alone moved the mean by at most about 0.25 eV.", "bulk_HSE06_and_r2SCAN_edges_seconds_on_16_CPUs": 69, "crystals": ["CaZrO₃ is indexed in Pnma, with a = 5.755 Å, b = 7.991 Å, c = 5.565 Å, as DFT relaxed it. It started from the Crystallography Open Database's entry 1532747, which PET-MAD relaxed first."], "structure_relaxed_by_PET_MAD": {"cell_angstrom": [[0.0, 7.991, 0.0], [-11.511, 0.0, 0.0], [0.0, 0.0, 29.947]], "elements": ["O", "O", "O", "O", "O", "O", "Ca", "Ca", "Zr", "Zr", "Zr", "Zr", "Ca", "Ca", "O", "O", "O", "O", "O", "O", "O", "O", "O", "O", "O", "O", "Ca", "Ca", "Zr", "Zr", "Zr", "Zr", "Ca", "Ca", "O", "O", "O", "O", "O", "O", "O", "O", "O", "O", "O", "O", "Ca", "Ca", "Zr", "Zr", "Zr", "Zr", "Ca", "Ca", "O", "O", "O", "O", "O", "O", "O", "O", "O", "O", "O", "O", "Ca", "Ca", "Zr", "Zr", "Zr", "Zr", "Ca", "Ca", "O", "O", "O", "O", "O", "O", "Au", "Au", "Au", "Au", "Au", "Au", "Au", "Au", "Au", "Au", "Au", "Au", "Au", "Au", "Au", "Au", "Au", "Au", "Au", "Au", "Au", "Au", "Au", "Au", "Au", "Au", "Au", "Au", "Au", "Au", "Au", "Au", "Au", "Au", "Au", "Au", "Au", "Au", "Au", "Au", "Au", "Au", "Au", "Au", "Au", "Au", "Au", "Au"], "positions_angstrom": [[-0.846, 3.932, 5.5], [-6.602, 3.932, 5.5], [-0.846, 0.064, 5.5], [-6.602, 0.064, 5.5], [-3.098, 5.993, 5.687], [-8.854, 5.993, 5.687], [-5.513, 1.998, 6.229], [-11.269, 1.998, 6.229], [-2.593, 7.918, 6.335], [-8.348, 7.918, 6.335], [-2.593, 4.067, 6.335], [-8.348, 4.067, 6.335], [-11.211, 5.993, 6.01], [-5.456, 5.993, 6.01], [-3.128, 1.997, 6.313], [-8.883, 1.997, 6.313], [-4.534, 4.354, 7.431], [-10.289, 4.354, 7.431], [-4.534, 7.632, 7.431], [-10.289, 7.632, 7.431], [-1.828, 4.357, 8.133], [-7.583, 4.357, 8.133], [-1.828, 7.628, 8.133], [-7.583, 7.628, 8.133], [-0.276, 1.998, 8.465], [-6.031, 1.998, 8.465], [-3.182, 5.993, 9.084], [-8.938, 5.993, 9.084], [-5.693, 0.003, 9.065], [-11.448, 0.003, 9.065], [-5.693, 3.992, 9.065], [-11.448, 3.992, 9.065], [-2.555, 1.997, 9.221], [-8.31, 1.997, 9.221], [-5.532, 5.993, 9.666], [-11.287, 5.993, 9.666], [-4.026, 3.535, 10.206], [-9.781, 3.535, 10.206], [-4.026, 0.461, 10.206], [-9.781, 0.461, 10.206], [-1.163, 3.515, 10.779], [-6.922, 3.501, 10.78], [-1.163, 0.485, 10.78], [-6.92, 0.495, 10.781], [-2.651, 5.996, 11.329], [-8.369, 5.996, 11.343], [-5.452, 2.0, 11.856], [-11.215, 2.003, 11.825], [-2.828, 0.014, 11.937], [-8.56, 0.017, 11.937], [-2.826, 3.986, 11.936], [-8.561, 3.985, 11.936], [-0.315, 5.995, 11.923], [-6.028, 5.998, 11.945], [-3.112, 2.001, 12.543], [-8.924, 2.002, 12.531], [-4.728, 4.318, 12.828], [-10.452, 4.379, 12.883], [-4.732, 7.685, 12.83], [-10.448, 7.611, 12.889], [-1.652, 4.385, 13.569], [-7.459, 4.304, 13.616], [-1.65, 7.608, 13.569], [-7.464, 7.698, 13.623], [-0.2, 2.003, 14.392], [-5.951, 2.005, 14.409], [-2.584, 5.998, 15.06], [-8.302, 5.997, 15.013], [-5.471, 7.965, 14.665], [-11.283, 7.938, 14.63], [-5.471, 4.033, 14.657], [-11.276, 4.059, 14.634], [-2.572, 2.009, 14.804], [-8.326, 2.003, 14.766], [-5.871, 6.0, 15.069], [-0.178, 5.999, 15.248], [-3.686, 3.91, 15.438], [-9.516, 3.933, 15.558], [-3.68, 0.099, 15.435], [-9.524, 0.102, 15.57], [-2.376, 0.189, 17.874], [-2.383, 4.139, 17.912], [-4.341, 2.162, 17.989], [-6.191, 0.15, 17.788], [-4.291, 6.162, 18.044], [-6.196, 4.173, 17.817], [-8.005, 2.157, 17.978], [-10.028, 0.198, 17.814], [-8.059, 6.164, 18.062], [-10.016, 4.124, 17.846], [-0.496, 2.171, 17.776], [-0.484, 6.152, 17.94], [-0.379, 0.189, 20.06], [-0.379, 4.152, 20.087], [-2.309, 2.17, 20.156], [-4.24, 0.183, 20.155], [-2.3, 6.172, 20.178], [-4.243, 4.167, 20.164], [-6.167, 2.174, 20.207], [-8.101, 0.181, 20.167], [-6.163, 6.174, 20.213], [-8.102, 4.164, 20.17], [-10.006, 2.164, 20.089], [-10.02, 6.166, 20.126], [-2.303, 0.194, 22.397], [-2.303, 4.189, 22.397], [-4.221, 2.192, 22.397], [-6.14, 0.194, 22.397], [-4.221, 6.187, 22.397], [-6.14, 4.189, 22.397], [-8.058, 2.192, 22.397], [-9.976, 0.194, 22.397], [-8.058, 6.187, 22.397], [-9.976, 4.189, 22.397], [-0.384, 2.192, 22.397], [-0.384, 6.187, 22.397], [-0.384, 0.194, 24.447], [-0.384, 4.189, 24.447], [-2.303, 2.192, 24.447], [-4.221, 0.194, 24.447], [-2.303, 6.187, 24.447], [-4.221, 4.189, 24.447], [-6.14, 2.192, 24.447], [-8.058, 0.194, 24.447], [-6.14, 6.187, 24.447], [-8.058, 4.189, 24.447], [-9.976, 2.192, 24.447], [-9.976, 6.187, 24.447]]}, "structure_relaxed_by_DFT": {"cell_angstrom": [[0.0, 7.991, 0.0], [-11.511, 0.0, 0.0], [0.0, 0.0, 29.947]], "elements": ["O", "O", "O", "O", "O", "O", "Ca", "Ca", "Zr", "Zr", "Zr", "Zr", "Ca", "Ca", "O", "O", "O", "O", "O", "O", "O", "O", "O", "O", "O", "O", "Ca", "Ca", "Zr", "Zr", "Zr", "Zr", "Ca", "Ca", "O", "O", "O", "O", "O", "O", "O", "O", "O", "O", "O", "O", "Ca", "Ca", "Zr", "Zr", "Zr", "Zr", "Ca", "Ca", "O", "O", "O", "O", "O", "O", "O", "O", "O", "O", "O", "O", "Ca", "Ca", "Zr", "Zr", "Zr", "Zr", "Ca", "Ca", "O", "O", "O", "O", "O", "O", "Au", "Au", "Au", "Au", "Au", "Au", "Au", "Au", "Au", "Au", "Au", "Au", "Au", "Au", "Au", "Au", "Au", "Au", "Au", "Au", "Au", "Au", "Au", "Au", "Au", "Au", "Au", "Au", "Au", "Au", "Au", "Au", "Au", "Au", "Au", "Au", "Au", "Au", "Au", "Au", "Au", "Au", "Au", "Au", "Au", "Au", "Au", "Au"], "positions_angstrom": [[-0.846, 3.932, 5.5], [-6.602, 3.932, 5.5], [-0.846, 0.064, 5.5], [-6.602, 0.064, 5.5], [-3.098, 5.993, 5.687], [-8.854, 5.993, 5.687], [-5.513, 1.998, 6.229], [-11.269, 1.998, 6.229], [-2.593, 7.918, 6.335], [-8.348, 7.918, 6.335], [-2.593, 4.067, 6.335], [-8.348, 4.067, 6.335], [-11.211, 5.993, 6.01], [-5.456, 5.993, 6.01], [-3.128, 1.997, 6.313], [-8.883, 1.997, 6.313], [-4.534, 4.354, 7.431], [-10.289, 4.354, 7.431], [-4.534, 7.632, 7.431], [-10.289, 7.632, 7.431], [-1.828, 4.357, 8.133], [-7.583, 4.357, 8.133], [-1.828, 7.628, 8.133], [-7.583, 7.628, 8.133], [-0.276, 1.998, 8.465], [-6.031, 1.998, 8.465], [-3.182, 5.993, 9.084], [-8.938, 5.993, 9.084], [-5.693, 0.003, 9.065], [-11.448, 0.003, 9.065], [-5.693, 3.992, 9.065], [-11.448, 3.992, 9.065], [-2.555, 1.997, 9.221], [-8.31, 1.997, 9.221], [-5.532, 5.993, 9.666], [-11.287, 5.993, 9.666], [-4.026, 3.535, 10.206], [-9.781, 3.535, 10.206], [-4.026, 0.461, 10.206], [-9.781, 0.461, 10.206], [-1.156, 3.514, 10.779], [-6.916, 3.501, 10.784], [-1.155, 0.489, 10.778], [-6.913, 0.494, 10.785], [-2.645, 5.996, 11.326], [-8.373, 5.996, 11.352], [-5.446, 2.0, 11.846], [-11.206, 2.005, 11.81], [-2.823, 0.016, 11.91], [-8.561, 0.018, 11.924], [-2.824, 3.988, 11.91], [-8.562, 3.984, 11.923], [-0.308, 5.995, 11.906], [-6.029, 6.001, 11.94], [-3.107, 2.002, 12.528], [-8.919, 2.0, 12.527], [-4.704, 4.338, 12.832], [-10.446, 4.387, 12.88], [-4.702, 7.661, 12.836], [-10.437, 7.592, 12.885], [-1.645, 4.386, 13.555], [-7.437, 4.297, 13.606], [-1.638, 7.608, 13.548], [-7.434, 7.702, 13.607], [-0.195, 2.004, 14.363], [-5.929, 2.005, 14.392], [-2.604, 6.003, 14.978], [-8.288, 6.001, 14.968], [-5.466, 7.967, 14.647], [-11.298, 7.944, 14.608], [-5.469, 4.034, 14.64], [-11.297, 4.054, 14.615], [-2.562, 2.016, 14.764], [-8.308, 2.008, 14.744], [-5.852, 6.001, 15.069], [-0.215, 6.003, 15.271], [-3.667, 3.907, 15.44], [-9.512, 3.955, 15.502], [-3.655, 0.105, 15.436], [-9.514, 0.09, 15.505], [-2.444, 0.174, 17.659], [-2.447, 4.108, 17.691], [-4.421, 2.136, 17.802], [-6.261, 0.117, 17.65], [-4.354, 6.133, 17.864], [-6.264, 4.152, 17.673], [-8.049, 2.135, 17.85], [-10.052, 0.194, 17.682], [-8.123, 6.138, 17.944], [-10.043, 4.091, 17.704], [-0.531, 2.151, 17.579], [-0.515, 6.134, 17.713], [-0.455, 0.162, 19.836], [-0.452, 4.124, 19.863], [-2.366, 2.142, 19.933], [-4.277, 0.155, 19.958], [-2.342, 6.142, 19.932], [-4.277, 4.143, 19.966], [-6.201, 2.151, 20.038], [-8.154, 0.157, 20.002], [-6.2, 6.148, 20.033], [-8.157, 4.138, 20.005], [-10.073, 2.138, 19.912], [-10.097, 6.141, 19.936], [-2.355, 0.164, 22.173], [-2.355, 4.16, 22.173], [-4.273, 2.162, 22.173], [-6.192, 0.164, 22.173], [-4.273, 6.157, 22.173], [-6.192, 4.16, 22.173], [-8.11, 2.162, 22.173], [-10.029, 0.164, 22.173], [-8.11, 6.157, 22.173], [-10.029, 4.16, 22.173], [-0.436, 2.162, 22.173], [-0.436, 6.157, 22.173], [-0.436, 0.164, 24.224], [-0.436, 4.16, 24.224], [-2.355, 2.162, 24.224], [-4.273, 0.164, 24.224], [-2.355, 6.157, 24.224], [-4.273, 4.16, 24.224], [-6.192, 2.162, 24.224], [-8.11, 0.164, 24.224], [-6.192, 6.157, 24.224], [-8.11, 4.16, 24.224], [-10.029, 2.162, 24.224], [-10.029, 6.157, 24.224]]}, "run_times": ["search of a film's placings with PET-MAD (128 atoms): 98 s on 16 vCPUs (AMD EPYC).", "r²SCAN+rVV10 relaxation of a slab, 5 runs (48 to 128 atoms): 44 to 596 s each on 16 vCPUs (AMD EPYC, Intel Xeon).", "r²SCAN+rVV10 levels of a slab (128 atoms): 177 s on 16 vCPUs (Intel Xeon)."]}